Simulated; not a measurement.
{"formula": "FeTh2S5", "space_group": "C2/c", "property": "relaxed structure and formation energy", "method": {"name": "r²SCAN", "program": "our DFT code", "known_error": "On compounds other than oxides and halides in our tests, it missed measured formation enthalpies by 0.06 eV per atom and volumes by 1.6% on average. Its competing phases and elements may have used any of our builds. Put on one zero, their energies agreed within 0.13 meV per atom in nine of ten, but about one magnetic run in fifty ended in another state."}, "notes": ["A learned potential took the relaxation's first steps, and DFT finished it. No distortion of lower symmetry was looked for, except any that an order of spins or orbitals brings, so the crystal may be unstable against one.", "The values with spin–orbit coupling rest on a further run, with no atom moved and the spins started along c. All the others leave it out. In our tests on ThN and ThTe, the coupling raised the formation energy by 0.01 eV per atom in our DFT code, but by 0.06 and 0.03 in VASP.", "The hull is built from a list of measured and predicted phases of these elements, in the same method. Most of those were relaxed by a learned potential and then loosely by DFT, which in a few left the potential's cell as it was.", "In our tests the cohesive energies of 22 transition metals missed by 0.4 eV per atom on average, and a compound carries its elements' errors in proportion.", "In our tests the cohesive energies of Th to Cm missed by up to 1 eV per atom.", "A label such as S1 counts that element's sites, in the structure's order.", "Our list of phases has no other structure of this formula, so none was compared.", "Thorium has no stable isotope, so this crystal is radioactive.", "r²SCAN can choose the wrong magnetic order, or give one to a crystal that really has none."], "caution": "Some of these results are doubtful; see the notes after them.", "structure": {"cell": {"a": 15.027, "b": 6.45, "c": 7.192, "beta": 97.11}, "sites": [["Fe", "4c", 0.25, 0.25, 0], ["Th", "8f", 0.1066, 0.2221, 0.5776], ["S", "4e", 0, 0.0734, 0.25], ["S", "8f", 0.0914, 0.3729, 0.9331], ["S", "8f", 0.2211, 0.0733, 0.3103]], "relaxed_in": "r²SCAN", "before_relaxation": {"source": "a calculated one from the Materials Project", "space_group": "C2/c", "cell": {"a": 15.023, "b": 6.362, "c": 7.263, "beta": 97.08}, "sites": [["Fe", "4c", 0.25, 0.25, 0], ["Th", "8f", 0.1067, 0.2177, 0.5789], ["S", "4e", 0, 0.0806, 0.25], ["S", "8f", 0.0912, 0.3714, 0.9325], ["S", "8f", 0.2214, 0.0778, 0.3117]]}}, "values": {"formation_energy_eV_per_atom": -1.854, "energy_above_hull_meV_per_atom": 20, "cohesive_energy_eV_per_atom": 5.77, "band_gap_eV": 0.94, "gap_is_direct": false, "least_direct_gap_eV": 0.96, "density_g_per_cm3": 6.53, "volume_Å3_per_atom": 21.61, "magnetic_order": "antiferromagnetic", "kind_of_order_is_decided_in_this_method": true, "net_moment_μB_per_formula_unit": 0.0, "formation_energy_with_spin_orbit_eV_per_atom": -1.851, "band_gap_with_spin_orbit_eV": 0.93, "dimensions_of_bonding": 3, "is_polar": false, "nearest_neighbours_Å": {"Fe–S": 2.5, "Th–S": 2.77}, "neighbours": {"Fe": "6 S (4 at 2.50 and 2 at 2.59 Å) [FeS₆ octahedron, angles 86 to 94°]", "Th": "8 S at 2.77 to 3.12 Å [1 more S at 3.98 Å]", "S1": "4 Th (2 at 2.85 and 2 at 2.87 Å)", "S2": "1 Fe at 2.50 Å and 3 Th (1 at 2.77, 1 at 2.81 and 1 at 3.12 Å)", "S3": "2 Fe at 2.50 and 2.59 Å (143° apart) and 3 Th (1 at 2.90, 1 at 2.93 and 1 at 2.95 Å)"}, "shortest_distances_of_other_pairs_Å": {"Fe–Th": 3.5}, "lowest_mixture_of_other_formulas": [{"formula": "ThS2", "space_group": "Fm-3m", "share_of_atoms": 0.75, "formation_energy_eV_per_atom": -2.315, "structure_is_from": "Alexandria"}, {"formula": "FeS", "space_group": "P4/nmm", "share_of_atoms": 0.25, "formation_energy_eV_per_atom": -0.55, "structure_is_from": "the Materials Project"}], "energy_above_that_mixture_meV_per_atom": 20}, "notes_on_the_results": {"notes": ["Through its 6 S, Fe shares faces with 2 Th, edges with 4 Th, and corners with 4 Fe (Fe–S–Fe 143°) and 4 Th. Through its 8 S, Th shares faces with 1 Fe and 1 Th, edges with 2 Fe and 5 Th, and corners with 2 Fe and 5 Th.", "The formation energy is relative to ferromagnetic bcc Fe, fcc Th and orthorhombic S₈.", "The ThS₂ in the mixture lies 13 meV per atom below a measured form, which is in space group Pnma (COD 7222862).", "The relaxed crystal is itself among the listed phases, one from the Materials Project, and the Materials Project or the COD lists a sample in its space group.", "The band gap is indirect, from a point near k = (0.83, 0.33, 0.39) to a point near k = (0.55, 0.11, 0.33). At their nearest, the two edges' k-points lie 0.26 Å⁻¹ apart. The least direct gap lies at a point near k = (0.63, 0.17, 0.36). Here k is in the reciprocal axes of the conventional cell.", "Without a U, the gap in r²SCAN of a compound with moments on an open d shell can be several times too narrow."]}, "run_times": {"relaxation_and_ground_state": ["Our DFT code, r²SCAN single point, 2 runs (16 atoms): 11 s (60 k-points, light settings) and 31 s (36 k-points, spin-polarised) on 4 vCPUs (AMD EPYC).", "Our DFT code, r²SCAN single point, 15 runs (spin-polarised): from 8 s (16 atoms, 64 k-points, light settings) to 44 s (16 atoms, 120 k-points) on 16 vCPUs (AMD EPYC), summing to 5.0 min.", "Our DFT code, r²SCAN relaxation, 2 runs (16 atoms, 60 k-points, spin-polarised): 23 s (6 steps) and 25 s (5 steps) on 16 vCPUs (AMD EPYC).", "Our DFT code, r²SCAN single point with band energies, 3 runs (16 atoms, spin-polarised): from 18 s (36 k-points, bands at 21 k-points) to 76 s (120 k-points, bands at 233 k-points) on 16 vCPUs (AMD EPYC), summing to 2.3 min.", "Our DFT code, r²SCAN+SOC single point with band energies (16 atoms, 36 k-points, bands at 21 k-points): 3.1 min on 16 vCPUs (AMD EPYC).", "Together these used 3.0 vCPU-hours."]}}